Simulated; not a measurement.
{"formula": "Na2Tl", "space_group": "C222_1", "property": "orbital make-up of the electronic states", "method": {"name": "r²SCAN, with Löwdin's projections of the states", "program": "our DFT code", "known_error": "In our tests on 61 crystals, our DFT code and VASP agreed within 0.05 eV on a centre and 1 point on a share nine times in ten, but another choice of orbitals often changes a share by 10 to 60% of itself, and typically moves a centre by 0.1 eV, or by 0.3 for an early metal's d and 0.7 for a metal's p."}, "notes": ["Our DFT code projects the states on free atoms' orbitals, made orthogonal by Löwdin's method, and our own script averages over energy, so counts and shares are approximate.", "A shell's centre is the mean energy of the middle 80% of its filled states, over all its element's atoms, and its marks are the means around their 10% and 90% points. Its count includes its share of the bonds, so a formally empty shell has one too.", "Energies are from the Fermi level, and states are counted down to −17 eV. A shell may have gaps between its marks, so its centre is a mean and needn't be a level. Weight in a distant band can pull a mark far out, and the centre too.", "Densities of states are of both spins, and are converged to about 5%, except beside narrow peaks and in dips. Those at the Fermi level are averaged over about 0.1 eV, so beside a steep edge they take in its tail.", "The rest of the states lies in shells that aren't named, such as most elements' outer s, or in no orbital, as between the atoms. Most metals' empty p shells aren't projected on, so their neighbours' counts and shares take in part of that weight.", "These states are calculated without spin–orbit coupling, which would split Tl 6p."], "values": {"filled_shells": {"Tl 6s": {"electrons_per_atom": 1.6, "centre_eV": -6.23, "lower_mark_eV": -8.3, "upper_mark_eV": -3.4}, "Tl 6p": {"electrons_per_atom": 2.4, "centre_eV": -1.43, "lower_mark_eV": -5.2, "upper_mark_eV": -0.3}}, "states_at_the_fermi_level_per_eV_per_atom": 0.14, "mean_states_per_eV_per_atom_in_ranges_from_the_fermi_level": {"−1.5 to 0 eV": 0.43, "−0.3 to 0 eV": 0.26, "0 to 0.3 eV": 0.2, "0 to 1.5 eV": 0.36}, "shares_at_the_fermi_level_percent": {"Tl 6p": 64, "Tl 6s": 7, "the rest": 29}, "states_at_the_fermi_level_per_eV_per_atom_of_its_element": {"Tl 6s": 0.027, "Tl 6p": 0.26}}, "structure": {"cell": {"a": 8.842, "b": 13.895, "c": 11.608}, "sites": [["Na", "4a", 0.0933, 0, 0], ["Na", "4b", 0, 0.5689, 0.25], ["Na", "8c", 0.0876, 0.3654, 0.4174], ["Na", "8c", 0.1995, 0.2038, 0.1707], ["Na", "8c", 0.2196, 0.1225, 0.4585], ["Tl", "8c", 0.0492, 0.2161, 0.8833], ["Tl", "8c", 0.1784, 0.0483, 0.7233]], "relaxed_in": "r²SCAN", "starting_structure": "a measured one from the Crystallography Open Database"}, "ground_state": {"method": "r²SCAN", "program": "our DFT code", "energy_above_hull_meV_per_atom": 0, "magnetic_order": "none"}, "notes_on_the_results": {"notes": ["Within 1.5 eV of the Fermi level the density of states, per eV and atom and averaged over about 0.1 eV, is highest (0.59) at −0.65 eV. It stays above half of that from −2.23 to −0.18 eV, which reaches beyond those 1.5 eV. Within 1.5 eV of the Fermi level it is lowest (0.13) at −0.05 eV."]}, "run_times": {"this_property": ["Our DFT code, r²SCAN single point with density of states (24 atoms, 75 k-points, 486-point k-mesh for the density of states): 2.5 min on 16 vCPUs (AMD EPYC)."]}}